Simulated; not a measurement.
{"formula": "Y6PdTe2", "space_group": "Pnma", "property": "surface energy and work function", "of": {"face": "(0 0 1)", "termination": "Te, with Y at 0.82 Å and Y at 1.23 Å beneath it as cut"}, "method": {"name": "r²SCAN+rVV10 on a slab", "program": "dft", "known_error": "In our r²SCAN tests on four faces of Fe and Ni, work functions were 0.25 to 1.0 eV too low, and Fe's mean surface energy matched measurement; other magnets' are untested."}, "notes": ["The slab was started in the crystal's magnetic order, and no other was tried at the face.", "The surface stress is rough: in our test on one face of a metal, it went from 0.8 to 1.9 N/m with the mesh and the thickness.", "The cut isn't flat, but goes round some atoms.", "The cut breaks 11.4 Y–Y (3.34 to 3.76 Å), 9.1 Y–Te (3.10 to 3.28 Å) and 2.3 Y–Pd (3.04 Å) bonds per nm², for the two new faces together.", "The slab is bare and stoichiometric. A learned potential (PET-OMat) chose its cut and starting positions, from which r²SCAN+rVV10 relaxed it, with its middle held. A reconstruction may have been missed, and no other thickness was tried.", "The values leave out spin–orbit coupling."], "caution": "The crystal's structure or ground state is in some doubt; see the notes after the results.", "values": {"surface_energy_J_per_m2": 1.0, "work_function_eV": 3.27, "tensile_surface_stress_averaged_over_directions_N_per_m": 0.9, "outer_atoms_move_out_from_slab_middle_A": {"Te": -0.08}}, "structure": {"cell": {"a": 21.831, "b": 4.017, "c": 11.565}, "sites": [["Y", "4c", 0.0042, 0.25, 0.115], ["Y", "4c", 0.1099, 0.25, 0.7973], ["Y", "4c", 0.1585, 0.25, 0.5225], ["Y", "4c", 0.2637, 0.25, 0.2362], ["Y", "4c", 0.3585, 0.25, 0.5577], ["Y", "4c", 0.4742, 0.25, 0.8806], ["Pd", "4c", 0.4245, 0.25, 0.1258], ["Te", "4c", 0.1238, 0.25, 0.2626], ["Te", "4c", 0.236, 0.25, 0.9512]], "relaxed_in": "r²SCAN+rVV10", "starting_structure": "a calculated one from the Materials Project", "slab": {"atoms": 36, "thickness_A": 11.6, "surface_cell": {"a": 4.02, "b": 21.83, "gamma": 90.0}}}, "ground_state": {"method": "r²SCAN+rVV10", "program": "dft", "energy_above_hull_meV_per_atom": 0, "magnetic_order": "ferromagnetic"}, "notes_on_the_results": {"notes": ["The remaining notes are on the crystal's structure and ground state.", "One compound that might be among its lowest competing phases, Y₈Te₃ (from the Materials Project, space group C2/m, with 44 atoms in its primitive cell), went uncalculated, so the energy above the hull may be too low.", "DFT often gives a metal weak moments that the real one lacks, so this one's may not be real."]}, "run_times": {"this_property": ["The learned potential PET-OMat, first guess at the structure, which DFT may not use (36 atoms): 8 s on 4 vCPUs (Intel Xeon).", "The learned potential PET-OMat, screening and relaxations of candidate slabs, 4 runs: from 55 s (at most 96 atoms, 1 face) to 3.7 min (at most 108 atoms, 6 faces) on 16 vCPUs (AMD EPYC), summing to 9.4 min.", "r²SCAN+rVV10 relaxation in a fixed cell, with its SCF unconverged, 3 runs (36 atoms, spin-polarised, cell with vacuum): from 14 min (18 k-points) to 25 min (36 k-points) on 16 vCPUs (AMD EPYC), summing to 60 min.", "r²SCAN+rVV10 relaxation in a fixed cell, 3 runs (36 atoms, spin-polarised, cell with vacuum): from 98 min (18 k-points, 4 steps) to 4.2 h (36 k-points, 14 steps) on 32 vCPUs, summing to 8.1 h.", "r²SCAN+rVV10 relaxation in a fixed cell (36 atoms, 18 k-points, spin-polarised, cell with vacuum, 4 steps): 22 min on 16 vCPUs (AMD EPYC).", "r²SCAN+rVV10 single point, with its SCF unconverged, 4 runs (36 atoms, spin-polarised, cell with vacuum): from 24 min (42 k-points) to 41 min (70 k-points) on 16 vCPUs (AMD EPYC), summing to 2.0 h.", "r²SCAN+rVV10 single point, 6 runs (36 atoms, spin-polarised): from 7.3 min (294 k-points) to 1.8 h (42 k-points, cell with vacuum) on 32 vCPUs, summing to 5.5 h.", "r²SCAN+rVV10 single point, 4 runs (36 atoms, spin-polarised): from 12 min (210 k-points) to 41 min (252 k-points) on 16 vCPUs, summing to 94 min.", "Together these used 518 vCPU-hours.", "These runs were for 4 cuts of its faces together."]}}